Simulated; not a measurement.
{"formula": "CsGaH4", "space_group": "Pnma", "property": "orbital make-up of the electronic states", "method": {"name": "r²SCAN, with Löwdin's projections of the states", "program": "our DFT code", "known_error": "In our tests on 61 crystals, our DFT code and VASP agreed within 0.05 eV on a centre and 1 point on a share nine times in ten, but another choice of orbitals often changes a share by 10 to 60% of itself, and typically moves a centre by 0.1 eV, or by 0.3 for an early metal's d and 0.7 for a metal's p."}, "notes": ["Our DFT code projects the states on free atoms' orbitals, made orthogonal by Löwdin's method, and our own script averages over energy, so counts and shares are approximate.", "A shell's centre is the mean energy of the middle 80% of its filled states, over all its element's atoms, and its marks are the means around their 10% and 90% points. Its count includes its share of the bonds, so a formally empty shell has one too.", "Energies are from the valence-band top, and states are counted down to −12 eV, or −17 for Cs 5p, Ga 4s and Ga 4p. A shell may have gaps between its marks, so its centre is a mean and needn't be a level. Weight in a distant band can pull a mark far out, and the centre too.", "The shares of the highest filled and the lowest empty state are means over any states that are degenerate with them. Those within 0.3 eV can differ, since a flatter band nearby can outweigh that state.", "The empty d shell of Cs isn't projected on, so the other atoms' shares take in part of that weight.", "These states are calculated without spin–orbit coupling, which would split Cs 5p.", "The remaining notes are on the crystal's structure and ground state.", "The gap in r²SCAN is typically 20 to 30% too narrow, by our tests."], "caution": "Some of these results are doubtful; see the notes after them.", "structure": {"cell": {"a": 9.974, "b": 5.839, "c": 7.95}, "sites": [["Cs", "4c", 0.1966, 0.25, 0.1517], ["Ga", "4c", 0.0405, 0.25, 0.704], ["H", "4c", 0.1323, 0.25, 0.5416], ["H", "4c", 0.3853, 0.25, 0.8385], ["H", "8d", 0.0735, 0.0298, 0.815]], "relaxed_in": "r²SCAN", "starting_structure": "a calculated one from the Open Quantum Materials Database"}, "values": {"filled_shells": {"Cs 5p": {"electrons_per_atom": 6.0, "centre_eV": -6.29, "lower_mark_eV": -6.6, "upper_mark_eV": -5.7}, "Ga 4s": {"electrons_per_atom": 0.9, "centre_eV": -4.91, "lower_mark_eV": -6.1, "upper_mark_eV": -4.7}, "Ga 4p": {"electrons_per_atom": 2.1, "centre_eV": -0.48, "lower_mark_eV": -1.7, "upper_mark_eV": -0.2}, "H 1s": {"electrons_per_atom": 1.2, "centre_eV": -1.22, "lower_mark_eV": -5.3, "upper_mark_eV": -0.2}}, "shares_within_0.3_eV_of_the_valence_band_top_percent": {"H 1s": 65, "Ga 4p": 32, "the rest": 3}, "shares_within_0.3_eV_of_the_conduction_band_bottom_percent": {"Ga 4p": 31, "H 1s": 18, "Ga 4s": 7, "the rest": 44}, "shares_of_the_highest_filled_state_percent": {"H 1s": 67, "Ga 4p": 31, "the rest": 2}, "shares_of_the_lowest_empty_state_percent": {"Ga 4p": 25, "Ga 4s": 17, "H 1s": 15, "the rest": 44}}, "ground_state": {"method": "r²SCAN", "program": "our DFT code", "energy_above_hull_meV_per_atom": 0, "magnetic_order": "none"}, "notes_on_the_results": {"notes": ["The highest energy at which Cs 5p holds most of the states is −6.13 eV, and the next band begins 0.75 eV above that.", "The rest of the states lies in shells that aren't named, such as most elements' outer s, or in no orbital, as between the atoms. At the conduction-band bottom it is so large that the named shells are a poor description. Most metals' empty p shells aren't projected on, so their neighbours' counts and shares take in part of that weight."]}, "run_times": {"this_property": ["Our DFT code, r²SCAN single point with density of states (24 atoms, 60 k-points, 420-point k-mesh for the density of states): 27 s on 16 vCPUs (AMD EPYC)."]}}